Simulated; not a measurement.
{"formula": "Ca4TiN4", "space_group": "P-1", "property": "point defect", "of": {"defect": "interstitial Ca"}, "method": {"name": "r²SCAN supercell at one k-point, searched from several starting structures in PBEsol, relaxed in VASP, given its energies by single points in our DFT code, corrected for its size, and set against HSE06's band edges", "program": "VASP 6.6.1 for the supercells' structures, with our DFT code for their energies, our DFT code for the band edges and the permittivity, and pydefect 0.10.1 for the correction", "known_error": "This sort of defect wasn't checked systematically, but donors' levels deeper than 0.1 eV were 0.4 eV from measured ones on average, and anion vacancies' 0.6 eV; formation energies were 0.5 eV off for Schottky and Frenkel pairs, nearly all in halides, and a like calculation of neutral oxygen vacancies was 0.8 eV off. All those tests but the oxygen vacancies' had VASP's energies for the supercells, and not our DFT code's. The cells weren't relaxed again in our DFT code, which would usually change the energies only slightly."}, "notes": ["Charges from +2 to 0 were calculated, in a supercell of 54 atoms whose images lie 9.8 Å apart. There, at one mean-value k-point, away from Γ, VASP relaxed nine defect structures with PBEsol, and then, with r²SCAN, the best at each charge that the defect held. A relaxation stops, often at its first step in the second functional, once it is predicted to gain under 4 meV more in the first or 8 meV in the second, and that gain is counted. One that runs out of steps may have up to 50 meV left. The size correction (after Kumagai and Oba) uses a static permittivity of 14.0 to 18.1 by axis.", "The remaining notes are on the crystal's structure and ground state.", "The gap in r²SCAN is typically 20 to 30% too narrow, by our tests."], "caution": "Some of these results are doubtful; see the notes after them.", "values": {"host_band_gap_eV": 2.48, "stable_charges": null, "transition_levels": [{"charges": "+2/+1", "above_valence_band_eV": null, "below_conduction_band_eV": null}], "formation_energy_with_fermi_level_at_valence_band_top_eV": {"+2": -0.75, "+1": null}, "formation_energy_with_fermi_level_in_mid_gap_eV": 1.73, "growth_for_these_energies": {"favours_the_defect": "most", "chemical_potentials_from_elements_at_0_K_eV": {"Ca": 0.0}, "in_equilibrium_with": ["elemental Ca"]}, "opposite_growth": {"chemical_potentials_from_elements_at_0_K_eV": {"Ca": -1.19}, "in_equilibrium_with": ["N₂ gas at 1000 K and 1 bar", "solid CaTiN₂"], "adds_to_formation_energy_eV": 1.19}}, "structure": {"cell": {"a": 5.972, "b": 6.009, "c": 8.957, "alpha": 71.69, "beta": 79.55, "gamma": 67.97}, "sites": [["Ca", "2i", 0.2287, 0.4204, 0.3231], ["Ca", "2i", 0.2358, 0.9543, 0.1063], ["Ca", "2i", 0.2611, 0.7703, 0.5189], ["Ca", "2i", 0.2706, 0.5191, 0.9274], ["Ti", "2i", 0.284, 0.1523, 0.7435], ["N", "2i", 0.0294, 0.2916, 0.8898], ["N", "2i", 0.1186, 0.1674, 0.5718], ["N", "2i", 0.482, 0.3649, 0.696], ["N", "2i", 0.487, 0.824, 0.8639]], "relaxed_in": "r²SCAN", "starting_structure": "a measured one from the Crystallography Open Database"}, "ground_state": {"method": "r²SCAN", "program": "our DFT code", "energy_above_hull_meV_per_atom": 0, "magnetic_order": "none"}, "notes_on_the_results": {"notes": ["Aligned by the mean electrostatic potential, HSE06's valence-band top lies 0.46 eV below r²SCAN's, and its conduction-band bottom 0.10 eV above r²SCAN's, whose gap is 1.93 eV with the supercell's settings. Unless it is said below, a deep level stays put while those edges move, so its depth changes by that edge's shift.", "The formation energies and levels are from single points in our DFT code with r²SCAN, at the same k-point, on the structures that VASP relaxed: the perfect cell's and the defect's at charges of +2, +1 and 0. The elements' energies are our DFT code's too, as the chemical potentials are. The structures, the spins, the orbitals that decide which states count and the trapped electron's binding are VASP's. So are r²SCAN's own gap and band edges above.", "The level (+2/+1) isn't settled: at a charge of +1, the search for a trapped electron found only one that has at most a quarter of its orbital on any one atom, and whose depth this method can't give. Whatever that state's energy, the charges +2 and 0 cross 2.00 eV above the valence-band top and 0.48 eV below the conduction-band bottom.", "At a charge of +2, it has 4 N at 2.34 to 2.65 Å and 3 Ca at 2.63 to 2.72 Å, and one Ca atom has moved 0.7 Å away from it. At a charge of 0, with two unpaired electrons and 40% of the atoms' spin on four Ca, it has 4 N at 2.35 to 2.77 Å and 3 Ca at 2.65 to 2.84 Å, and one Ca atom has moved 1.2 Å away from it.", "No run was made at a negative charge, since the search stops where PBEsol shows no level of the defect's own for more electrons, so such a state isn't ruled out.", "These further numbers aren't settled. A state at a charge of +1 isn't counted, since a carrier might trap itself more deeply. If it is counted, then by r²SCAN's own states, at +2, +1 and 0, (+2/+1) lies 0.62 eV below the conduction-band bottom, and (+1/0) lies 0.35 eV below the conduction-band bottom. At a charge of +1 the search for a trapped electron found one that is bound by 0.31 eV, but only 15% of it lies on its leading atom. The distortion that traps the electron costs 0.97 eV, so that its light would peak at 1.21 eV.", "Whether a charge more negative than +1 is stable isn't known, since that turns on an energy that this method can't give.", "These numbers aren't settled, and are only for information. The charges that came out stable are +2 and 0. With the Fermi level at the valence-band top, the formation energy came out at 1.60 eV or less at a charge of +1 and 3.25 eV at 0. A bound isn't a run's energy, but that of the next charge with a weakly bound carrier added. Counted from the valence-band top, the runs put the level (+2/0) at 2.00 eV.", "N₂ is taken as no richer than at 1000 K and 1 bar, and all else is at 0 K. With the Fermi level less than 0.38 eV above the valence-band top its energy is below zero, so it would form until it had pushed the Fermi level back.", "Each charge's spin was chosen at a k-point that splits degenerate levels, and in PBEsol unless another came close there, so a higher one may be the true one. Only its likeliest places were calculated, so a lower one may have been missed. Only the nearest neighbours are listed, so longer bonds may be left out. HSE06 often makes so wide a gap too narrow, by a few tenths of an eV or, in the widest, by over 2 eV, so levels may lie further from one edge or both than is given, and one just inside the true gap may be missed. The edges' error also passes into the formation energies of charged states, and of those with a shallow or localised carrier."]}, "run_times": {"this_property": ["Our DFT code, r²SCAN single point, 5 runs: from 10 s (18 atoms, 32 k-points) to 33 s (55 atoms, 1 k-point, spin-polarised, charged cell) on 4 vCPUs, summing to 1.7 min.", "Our DFT code, HSE06 single point (18 atoms, 32 k-points): 2.0 min on 16 vCPUs (AMD EPYC).", "Our DFT code, r²SCAN single point with band energies (18 atoms, 75 k-points, bands at 4 k-points): 7 s on 16 vCPUs (AMD EPYC).", "Our DFT code, r²SCAN DFPT Γ-point phonons, permittivity and Born charges with their ground state (18 atoms, 60 k-points, further k-points of its own for the field's response): 84 s on 16 vCPUs (AMD EPYC).", "pydefect, finite-size charge corrections, 16 runs: 1 to 4 s each on 4 vCPUs, summing to 42 s.", "Its runs, timed or not, include those on the perfect crystal, and any on an element, but not those behind its hull of competing phases."]}}